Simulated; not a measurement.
{"formula": "GaAlSe2", "space_group": "I4/mcm", "property": "refractive index and optical absorption", "method": {"name": "r²SCAN by independent particles, moved to HSE06's gap, without excitons, local fields, phonons or spin–orbit coupling", "program": "dft", "known_error": "In our tests on 54 crystals with direct gaps over 1.2 eV, it missed the refractive index measured below the gap by 3% on average, while Abbe numbers were about a quarter too high, and absorption near the edge was often only half the measured."}, "notes": ["Coordinates of k are in the reciprocal axes of the conventional cell."], "caution": "Some of these results are doubtful; see the notes after them.", "values": {"refractive_index_at_long_wavelengths": 2.96, "electronic_permittivity": 8.77, "refractive_index_at_589_nm": 3.44, "refractive_index_at_589_nm_by_polarisation": {"across c": 3.37, "along c": 3.56}, "birefringence_at_long_wavelengths": 0.1, "birefringence_at_589_nm": 0.192, "abbe_number": null, "onset_of_direct_absorption_at_1_per_μm_eV": 1.69, "onset_above_band_gap_eV": 1.1, "onset_of_direct_absorption_at_10_per_μm_eV": 2.47, "direct_absorption_at_589_nm_per_μm": 2.5, "efficiency_of_an_ideal_solar_cell_0.5_μm_thick_by_direct_absorption_percent": 6.9}, "structure": {"cell": {"a": 7.851, "c": 6.193}, "sites": [["Ga", "4a", 0, 0, 0.25], ["Al", "4b", 0, 0.5, 0.25], ["Se", "8h", 0.1656, 0.6656, 0]], "relaxed_in": "r²SCAN", "starting_structure": "a calculated one from the Alexandria database"}, "ground_state": {"method": "r²SCAN", "program": "dft", "energy_above_hull_meV_per_atom": 127, "magnetic_order": "none"}, "notes_on_the_results": {"notes": ["Every transition is moved up by 0.27 eV, which makes the least direct gap 0.68 eV, as in HSE06. The band gap in HSE06 is 0.58 eV, and without phonons nothing is absorbed between the two.", "The transition across r²SCAN's least direct gap, at the zone-boundary point k = (1, 0, 0), is forbidden or nearly so: its Kane energy 2|p|²/m is under 0.01 eV. The first transition at that point whose mean Kane energy is 1 eV or more lies 1.72 eV higher.", "Direct absorption that is under 1 per μm, but can still matter in a thick piece, begins at the least direct gap of 0.68 eV.", "Some polarisation reaches 1 per μm at 1.58 eV, and at 2.19 eV all of them do, a spread of 0.60 eV. By axis, it is first reached at 1.58 eV across c and 2.19 eV along c.", "Up to 8 eV, the mean ε₂, smoothed by 0.1 eV, has peaks of 14 at 4.2 eV and 13 at 5.1 eV.", "Light of 589 nm lies above the direct gap, so the index there is the real part of a complex one, which we haven't tested and which can change fast with the wavelength. The mean index rises by 0.4697 from 656 to 486 nm, for an Abbe number of 5.2, which doesn't count, since the crystal absorbs at or near those wavelengths.", "Sunlight (AM1.5G) offers 63.0 mA/cm² above the band gap of 0.58 eV, of which a film 500 nm thick on a mirror, with no reflection at its front, absorbs 25.4 by direct transitions. With only the radiative loss of a perfect absorber with that gap, a film's efficiency would be 6.9%.", "The onsets share the error of HSE06's gap. In our tests on 27 semiconductors to which it gave under 1 eV, HSE06 missed the measured gap by 0.2 eV on average.", "The remaining notes are on the crystal's structure and ground state.", "In r²SCAN, a gap as narrow as this crystal's is often half the real one, or less."]}, "run_times": {"this_property": ["HSE06 single point with band energies (8 atoms, 5×5×5 k-mesh, bands at 3 k-points): 32 s on 16 vCPUs (AMD EPYC).", "r²SCAN single point with independent-particle optics, 2 runs (8 atoms, 192 k-points): 9 s (1 k-point for the optics, 11 empty bands) and 2.7 min (36 empty bands, k·p interpolation between the k-points) on 4 vCPUs (AMD EPYC).", "Together these used 20 vCPU-minutes."]}}